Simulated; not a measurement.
{"formula": "CrVAsO6", "space_group": "P4_2nm", "property": "surface energy and band edges", "of": {"face": "(1 0 1)", "terminations": ["O, with As at 0.15 Å, O at 0.25 Å and O at 1.31 Å beneath it as cut", "O, with VO at 0.20 Å beneath it as cut"]}, "method": {"name": "r²SCAN+U (U = 1 eV on Cr and 1 eV on V) on a slab", "program": "dft"}, "notes": ["The slab's two sides differ, so its energy and stress are their means, and any pair of numbers is in the order of the terminations.", "In the slab, the orbitals that have a U started from the crystal's own filling. The free atoms were slightly shaken. The outer ions' other fillings weren't searched, and one may lie lower.", "The slab is bare and stoichiometric. A learned potential (PET-OMat) chose its cut and starting positions, from which r²SCAN+U relaxed it, with its middle held.", "The remaining notes are on the crystal's structure and ground state.", "In our tests on oxides, the gap in r²SCAN with a U missed measured ones by 0.5 eV on average, and was about as often too wide as too narrow.", "r²SCAN+U can choose the wrong magnetic order, or give one to a crystal that really has none."], "caution": "Some of these results are doubtful; see the notes after them.", "structure": {"cell": {"a": 4.441, "c": 8.74}, "sites": [["Cr", "2a", 0, 0, 0], ["V", "2a", 0, 0, 0.3309], ["As", "2a", 0, 0, 0.6642], ["O", "4c", 0.1883, 0.1883, 0.503], ["O", "4c", 0.1944, 0.1944, 0.8217], ["O", "4c", 0.2077, 0.2077, 0.1662]], "relaxed_in": "r²SCAN+U (U = 1 eV on Cr and 1 eV on V)", "starting_structure": "a calculated one from the Alexandria database", "slab": {"atoms": 54, "thickness_A": 11.9, "surface_cell": {"a": 4.44, "b": 9.8, "gamma": 90.0}}}, "values": {"mean_surface_energy_J_per_m2": null, "ionisation_energy_eV": null, "electron_affinity_eV": null}, "ground_state": {"method": "r²SCAN+U", "program": "dft", "energy_above_hull_meV_per_atom": 0, "magnetic_order": "antiferromagnetic"}, "notes_on_the_results": {"notes": ["The slab, or the cell that it's set against, may not have kept the crystal's state of spins and orbitals, since the slab has under a quarter of that cell's gap. So its figures are unreliable, and none is given as a value.", "The cut breaks 9.2 As–O (1.84 Å) and 9.2 V–O (1.91 to 1.92 Å) bonds per nm², for the two new faces together."], "on_the_method": {"known_error": "None applies, since it gives no value."}}, "run_times": {"this_property": ["The learned potential PET-OMat, first guess at the structure, which DFT may not use (18 atoms): 9 s on 4 vCPUs (Intel Xeon).", "The learned potential PET-OMat, screening and relaxations of candidate slabs, 4 runs: from 49 s (at most 96 atoms, 1 face) to 4.2 min (at most 96 atoms, 10 faces) on 16 vCPUs, summing to 8.9 min.", "r²SCAN+U relaxation in a fixed cell, 8 runs (spin-polarised): from 21 s (18 atoms, 96 k-points, 6 steps) to 4.7 min (72 atoms, 6 k-points, cell with vacuum, 12 steps) on 16 vCPUs, summing to 17 min.", "r²SCAN+U single point, 3 runs (18 atoms, spin-polarised): from 33 s (96 k-points) to 59 s (105 k-points) on 4 vCPUs (Intel Xeon), summing to 2.1 min.", "r²SCAN+U single point, 11 runs (spin-polarised): from 24 s (18 atoms, 220 k-points) to 42 min (90 atoms, 78 k-points, cell with vacuum) on 16 vCPUs, summing to 66 min.", "r²SCAN+U single point with band energies (90 atoms, 28 k-points, bands at 35 k-points, spin-polarised, cell with vacuum): 6.1 min on 16 vCPUs (AMD EPYC).", "r²SCAN+U single point with band energies (18 atoms, 75 k-points, bands at 1 k-point, spin-polarised): 26 s on 4 vCPUs (Intel Xeon).", "HSE06 single point with band energies (18 atoms, 75 k-points, bands at 2 k-points, spin-polarised): 44 s on 16 vCPUs (AMD EPYC).", "HSE06 single point (54 atoms, 8 k-points, spin-polarised, cell with vacuum): 89 min on 16 vCPUs (AMD EPYC).", "Together these used 50 vCPU-hours.", "These runs were for 3 cuts of its faces together."]}}